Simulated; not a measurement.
{"formula": "Sc6P5S", "space_group": "C2/m", "property": "optical response and colour of a metal", "method": {"name": "r²SCAN", "program": "dft", "known_error": "In our tests on 21 metals, its reflectance near 633 nm missed the measured one by 4 percentage points in the median, but by 19 to 28 in copper, TiN and AuAl₂, and in an earlier test by 38 in VN."}, "notes": ["The spectrum is that of independent particles, without local fields or spin–orbit coupling. The free electrons' damping isn't calculated, but taken as 0.1 eV. The transitions between bands are smeared by 0.1 eV, and their lifetimes, which would smooth peaks and dips, are left out.", "A reflectance is a flat surface's at normal incidence, and the colour is that of its mirror reflection in daylight. They and ε are means over polarisations. The film is free-standing and has that mean ε, and the sunlight is AM1.5G. The sphere is far smaller than the wavelength, and a value for a range is a mean over photon energy.", "The lowest plasmon is taken as the first energy at which ε₁ rises through zero with an ε₂ under 2, or under 5 if that zero is sharp. The strongest peak of energy loss can lie far higher."], "values": {"unscreened_plasma_energy_of_free_electrons_eV": 3.58, "polarisation_of_plasmon_and_onset": "none, as they are those of the mean ε", "lowest_plasmon_eV": 0.89, "interband_onset_eV": null, "width_of_clear_window_above_plasmon_eV": 0.05, "reflectance_percent": {"450 nm": 38, "550 nm": 40, "633 nm": 38, "650 nm": 37}, "permittivity_at_633_nm": {"ε1": 10, "ε2": 10}, "interband_ε2": {"0.5 eV": 0.7, "0.75 eV": 0.23, "1 eV": 1.6, "1.25 eV": 4.9, "1.5 eV": 9.0, "2 eV": 10, "3 eV": 11, "5 eV": 9.3}, "colour_CIELAB": {"L*": 69, "a*": -2, "b*": 1, "C*": 3}, "sunlight_absorbed_by_an_opaque_piece_percent": 60, "daylight_through_a_10_nm_film_percent": 34, "width_of_hyperbolic_range_eV": 0.0, "absorption_of_a_small_sphere_in_water_um2_per_um3": {"400 to 700 nm": 12, "700 to 1350 nm": 4.8}, "mean_interband_ε2_from_800_to_2500_nm": 3.2}, "structure": {"cell": {"a": 6.491, "b": 11.241, "c": 6.493, "beta": 109.43}, "sites": [["Sc", "4i", 0.247, 0, 0.7527], ["Sc", "8j", 0.2473, 0.1687, 0.2478], ["P", "2a", 0, 0, 0], ["P", "4g", 0, 0.3344, 0], ["P", "4h", 0, 0.1669, 0.5], ["S", "2d", 0, 0.5, 0.5]], "relaxed_in": "r²SCAN", "starting_structure": "a calculated one from the Alexandria database"}, "ground_state": {"method": "r²SCAN", "program": "dft", "energy_above_hull_meV_per_atom": 0, "magnetic_order": "none"}, "notes_on_the_results": {"notes": ["With the transitions between bands, the lowest plasmon lies at 0.89 eV, where the mean ε₁ rises through zero and ε₂, with the free electrons' part, is 2.4. With such a loss a zero counts only if its width is under a fifth of its energy, and this one's width is 0.10 eV, which depends on the assumed damping.", "Up to 8 eV, the mean ε₂ of the transitions between bands has a local peak of 12 at 2.4 eV. It is already over 1 at 0.3 eV, the lowest energy that is looked at, so no onset is given. But it falls under 1 higher up. Counting only energies below 5 eV, it stays there longest from 0.45 eV, and that stretch ends at 0.94 eV. It stays under 1 from the plasmon up to 0.94 eV, which is a clear window of 0.05 eV, less than the transitions are smeared by.", "Between 0.5 and 5 eV, a small sphere of it in water absorbs with its most prominent peak at 0.83 eV, where its cross-section for each volume is 35 μm² per μm³ and ε is −3.5 + 2.5i for the polarisation that absorbs most. By 5 eV that cross-section has risen further, to 46. The sphere's plasmon needs ε₁ near −3.5 and a small ε₂.", "From 6.63 eV to 6.80 eV, ε₁ is negative for one polarisation and positive for another, and that is the widest of several such stretches. But to count as hyperbolic it has to be larger in size than ε₂ in both, and no such range is 0.05 eV wide. Within that stretch it comes nearest at 6.69 eV, where ε is −0.08 + 5.5i nearly perpendicular to the ab plane and 0.08 + 5.4i along b."]}, "run_times": {"this_property": ["r²SCAN single point with independent-particle optics (12 atoms, 256 k-points, 128-point k-mesh for the optics, 147 bands, k·p interpolation between the k-points): 49 s on 16 vCPUs (AMD EPYC)."]}}